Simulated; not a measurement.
{"property": "binding energies and charge levels of a defect pair", "host": "SiGe, ordered as zinc blende (the real alloy is random)", "formula": "SiGe", "space_group": "F-43m", "defect": "As on a site of Si next to As on a site of Si", "symbol": "As_Si–As_Si", "method": "The defects' values and the gaps are calculated by DFT, and not measured. The main ones are the hybrid HSE06's, with r²SCAN's beside them where those were obtained. The program is the DFT code, a plane-wave PAW code, at 420 eV, with one mean-value k-point in each supercell. In every functional the cell is held at r²SCAN's lattice, and the host's sites and the distances between them are r²SCAN's. At each charge r²SCAN relaxed many starts in the small cell (sites, bonds made or broken, spins and random moves), and the best of those in the main cell. HSE06 then relaxed the best few at the charges that might be stable, with further starts where a carrier might settle on one atom. In the main cell the lowest states' energies add r²SCAN's change from that k-point to a 2×2×2 mesh. Charged cells have Kumagai and Oba's correction (Phys. Rev. B 89, 195205), by our own code, with the static permittivity. Band edges are the perfect crystal's in the same functional, a hybrid's from a coarse mesh plus r²SCAN's change to a fine one, and they aren't shifted to the measured gap. As a check of the size, r²SCAN's lowest structures were relaxed again in the large cell. There is no spin–orbit coupling, dispersion term or vibrational energy. Each run's spin is collinear and fixed. Open shells with no net spin were tried only on dangling bonds in a covalent crystal, or where some moments had turned over by themselves. Holes on separate anions were mostly tried only with parallel spins, so their net spin is undecided.", "known_error": "Against 60 measured levels of pairs, most of them in Si and none a deep one in an oxide, this method's HSE06 missed by 0.09 eV on average and by at most 0.42, so close levels or spins may be in the wrong order, and 14 of the 60 came out metastable or at or beyond a band's edge. Against 18 measured binding energies HSE06 missed by 0.21 eV on average and by at most 0.74, nearly always binding too strongly. Other functionals' values weren't checked against measurements. Levels in wide-gap oxides and nitrides are probably less sure, since they move with the share of exact exchange. The large cell moved about 95% of r²SCAN's levels and bindings by 0.09 eV or less, though it tends to move a layered host's further. Searching 61 defects again, with three times the random moves, found a lower state in HSE06 for 5 of them, by 0.2 to 0.5 eV, and at 7 of 183 stable charges.", "definitions": "The two parts are nearest neighbours of their kinds of site, and an interstitial lies beside its partner or on an atom beside it. A binding energy is the separate parts' energy less the pair's, so it's positive where they attract. At a fixed charge the parts share it in the cheapest way that their counted states allow, which may leave a hole (h⁺) or an electron (e⁻) to the crystal. At a given Fermi level each has its own stable charge, and electrons come and go at that level. A neutral defect is the lowest of its neutral state and its charged ones with their carriers given to the crystal, at the band's edge or self-trapped. Each charge has the lowest sites, shape and spin that were found for it, so a level may join states on unlike sites. Levels are thermodynamic. Stable charges, structures and unlabelled values are HSE06's. A level at or just beyond an edge is of a localised state, and may lie inside the real gap, above all where HSE06's is too narrow. Another functional's values are for the same charges, from its own valence band, and may lie outside its own gap. They're left out where no such state was obtained in it, or its lowest isn't counted. A state isn't counted if a carrier has over 30% of its weight spread on the far half of the atoms, so shallow, hydrogen-like levels are missing, and such a donor or acceptor shows as charged across the gap. Nor is one in which the host breaks down at an extreme charge, by joining its anions with more holes than the parts bring or by further atoms leaving their sites, though most that have a milder charge's shape do count, as do most pairs with v_O at +2. Such states weren't searched in full. A state's energy is its cell's less the perfect cell's, with its electrons exchanged at the valence band's top and no reservoir for its atoms. Its nearest atoms are in Å from its middle. An atom's moment is the spin in its share of the cell, which can be a neighbour's dangling bond's. A small v is a vacancy.", "notes_with_values_in_HSE06_unless_they_name_another_method": ["Some of these results are doubtful; see the notes after them."], "band_gap_eV": {"HSE06": 1.1, "r2SCAN": 0.77}, "binding_energies": {"at_fixed_charge": [{"reaction": "As_Si(+1) + As_Si(+1) → As_Si–As_Si(+2)", "binding_eV": {"HSE06": -0.28, "r2SCAN": -0.27, "r2SCAN_in_the_large_cell": -0.27}}, {"reaction": "As_Si(+1) + As_Si(+1) + e⁻ → As_Si–As_Si(+1)", "binding_eV": {"HSE06": -0.09}}], "by_fermi_level_in_HSE06": [{"fermi_level": "the valence band's top", "reaction": "As_Si(+1) + As_Si(+1) → As_Si–As_Si(+2)", "binding_eV": {"HSE06": -0.28}}, {"fermi_level": "mid-gap", "reaction": "As_Si(+1) + As_Si(+1) → As_Si–As_Si(+2)", "binding_eV": {"HSE06": -0.28}}, {"fermi_level": "the conduction band's bottom", "reaction": "As_Si(+1) + As_Si(+1) + e⁻ → As_Si–As_Si(+1)", "binding_eV": {"HSE06": -0.09}}], "between_neutral_defects_in_HSE06": {"binding_eV": {"HSE06": -0.09}, "with_their_carriers_in_the_crystal": ["As_Si–As_Si(+1)", "As_Si(+1)"]}, "further_apart_in_r2SCAN": {"charge": 2, "about": "Some pairings beyond nearest neighbours, on the nearest pair's kinds of site, each relaxed once at its spin, with no search. A negative energy means that it's bound more strongly.", "pairings": [{"sites_apart_Å": 5.55, "energy_above_the_nearest_pair_eV": {"r2SCAN": -0.07}}]}}, "stable_charges_in_HSE06": [2, 1], "charge_transition_levels": [{"transition": "(+2/+1)", "above_valence_band_eV": {"HSE06": 0.9, "r2SCAN": 0.61, "r2SCAN_in_the_large_cell": 0.6}, "below_conduction_band_in_HSE06_eV": 0.19}], "parts_alone": {"As_Si": {"stable_charges_in_HSE06": [1], "charge_transition_levels": []}}, "states": [{"method": "HSE06, with r²SCAN's change to the finer mesh in its energy", "charge": 2, "stable_for_fermi_levels_eV": [0.0, 0.9], "net_spin_μB": 0, "structure": "One As lies on a 4-fold site of Si, with 4 Ge at 2.48 to 2.49 Å. One As lies on a 4-fold site of Si, with 4 Ge at 2.48 to 2.49 Å. Those two atoms are 3.95 Å apart.", "energy_eV": {"HSE06": -8442.134}, "of_which_Kumagai_Oba_correction_eV": 0.451, "nearest_atoms": ["As 0.00 1.40 1.40", "As 0.00 -1.40 -1.40", "Ge -1.49 0.00 0.00", "Ge 1.42 2.84 -0.05", "Ge 1.42 0.05 -2.84", "Ge 1.42 -2.83 0.05", "Ge 1.42 -0.05 2.83", "Ge -1.46 -2.82 -2.83", "Ge -1.46 2.83 2.82"]}, {"method": "HSE06, with r²SCAN's change to the finer mesh in its energy", "charge": 1, "stable_for_fermi_levels_eV": [0.9, 1.1], "net_spin_μB": 1, "structure": "One As lies on a 4-fold site of Si, with 4 Ge at 2.49 Å. One As lies on a 4-fold site of Si, with 4 Ge at 2.49 Å. Those two atoms are 3.91 Å apart. No atom near it has a moment of 0.1 μB.", "energy_eV": {"HSE06": -8441.231}, "of_which_Kumagai_Oba_correction_eV": 0.146, "nearest_atoms": ["As 0.01 1.38 -1.38", "As -0.01 -1.38 1.38", "Ge 1.54 -0.01 0.00", "Ge 1.46 2.81 -2.81", "Ge -1.43 -0.06 -2.82", "Ge -1.43 2.82 0.06", "Ge -1.44 -2.86 -0.04", "Ge 1.44 -2.82 2.82", "Ge -1.44 0.04 2.86"]}, {"method": "HSE06, with r²SCAN's change to the finer mesh in its energy", "charge": 0, "stable_for_fermi_levels_eV": null, "net_spin_μB": 0, "structure": "One As lies on a 4-fold site of Si, with 4 Ge at 2.49 to 2.50 Å. One As lies on a 4-fold site of Si, with 4 Ge at 2.49 to 2.50 Å. Those two atoms are 3.89 Å apart.", "energy_eV": {"HSE06": -8440.132}, "of_which_Kumagai_Oba_correction_eV": 0}, {"method": "HSE06, with r²SCAN's change to the finer mesh in its energy", "charge": -1, "stable_for_fermi_levels_eV": null, "net_spin_μB": 1, "structure": "One Ge lies between the sites, with 1 As at 2.40 Å, 2 Si at 2.42 to 2.43 Å and 1 Ge at 2.62 Å. One As lies on a 4-fold site of Si, with 3 Ge at 2.47 Å and 1 As at 2.91 Å. One As lies between the sites, with 3 Ge at 2.40 to 2.43 Å, 1 As at 2.91 Å and 2 Si at 3.08 Å. A 4-fold site of Si is empty, 1.90 Å from the Ge, 3.84 Å from the As and 1.25 Å from the As. A 4-fold site of Ge is empty, 1.16 Å from the Ge, 2.27 Å from the As and 2.27 Å from the As. The two empty sites are 2.40 Å apart. Its largest moments, in μB, are 0.15 on Ge.", "energy_eV": {"HSE06": -8438.633}, "of_which_Kumagai_Oba_correction_eV": 0.041}, {"method": "HSE06, with r²SCAN's change to the finer mesh in its energy", "charge": -2, "stable_for_fermi_levels_eV": null, "net_spin_μB": 0, "structure": "One Ge lies between the sites, with 2 Si at 2.42 Å, 1 As at 2.43 Å and 1 Ge at 2.67 Å. One As lies on a 4-fold site of Si, with 3 Ge at 2.47 to 2.48 Å and 1 As at 2.88 Å. One As lies between the sites, with 3 Ge at 2.42 to 2.43 Å, 1 As at 2.88 Å and 2 Si at 3.08 Å. A 4-fold site of Si is empty, 1.96 Å from the Ge, 3.84 Å from the As and 1.25 Å from the As. A 4-fold site of Ge is empty, 1.17 Å from the Ge, 2.28 Å from the As and 2.23 Å from the As. The two empty sites are 2.40 Å apart.", "energy_eV": {"HSE06": -8437.243}, "of_which_Kumagai_Oba_correction_eV": 0.244}], "search": {"charges_tried": [-2, -1, 0, 1, 2, 3, 4], "r2SCAN_relaxations_in_the_small_cell": 284, "r2SCAN_relaxations_in_the_main_cell": 17, "HSE06_relaxations": 9}, "host_crystal": {"lattice": "relaxed in r²SCAN", "primitive_cell_Å": ["2.7725 -2.7725 0.0000", "-2.7725 0.0000 -2.7724", "2.7725 2.7725 0.0000"], "atoms_Å": ["Ge 2.7725 2.7725 0.0000", "Si 1.3863 -1.3863 -1.3862"], "static_permittivity_in_r2SCAN_xx_yy_zz": [13.0, 13.0, 13.0], "supercells": {"small": {"atoms": 64, "nearest_image_Å": 11.1}, "main": {"atoms": 216, "nearest_image_Å": 16.6, "matrix": [[3, 6, 3], [3, 0, 3], [3, 0, -3]], "k_point": [0.23, -0.23, -0.25]}, "large": {"atoms": 512, "nearest_image_Å": 22.2}}}, "notes_on_the_results": {"notes_with_values_in_HSE06_unless_they_name_another_method": ["As_Si–As_Si(+2) is metastable: in r²SCAN the same atoms are 0.13 eV lower as another defect, which isn't counted and wasn't itself searched. There: One Ge lies on a 4-fold site of Si, with 4 Ge at 2.43 to 2.44 Å. One As lies on a 4-fold site of Ge, with 4 Si at 2.43 to 2.44 Å. One As lies on a 4-fold site of Si, with 4 Ge at 2.48 to 2.49 Å.", "In r²SCAN, at some Fermi levels, the atoms of As_Si–As_Si are lower as another defect of charge 0, which isn't counted. There: One Ge lies on a 4-fold site of Si, with 4 Ge at 2.44 Å. One As lies on a 4-fold site of Ge, with 4 Si at 2.43 to 2.45 Å. One As lies on a 4-fold site of Si, with 4 Ge at 2.49 to 2.51 Å."]}, "run_times": ["search of many r²SCAN relaxations, four at a time, in the small cell, 9 runs (64 atoms): 631 to 1,433 s each on 16 vCPUs (AMD EPYC).", "r²SCAN relaxation, in the main cell, 19 runs: 5 to 13 s each on one H100.", "HSE06 band edges, in the primitive cell (2 atoms): 12 s on 32 vCPUs (AMD EPYC).", "r²SCAN band edges, in the primitive cell, 2 runs (2 atoms): 7 to 19 s each on 32 vCPUs (AMD EPYC).", "HSE06 relaxation, in the main cell, 10 runs: 10 to 32 s each on one H100.", "r²SCAN single point, in the main cell on 2×2×2 k-points, 16 runs: 7 to 14 s each on one H100.", "r²SCAN single point, in the main cell, 8 runs: 4 to 6 s each on one H100.", "r²SCAN relaxation, in the large cell, 5 runs: 13 to 26 s each on one H100."]}